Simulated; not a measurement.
{"formula": "BaAgAsS3", "space_group": "C2/m", "property": "surface energy and band edges", "of": {"face": "(0 0 1)", "termination": "Ba, with AsS2 at 0.20 Å beneath it as cut"}, "method": {"name": "r²SCAN+rVV10 on a slab, with HSE06 for the band edges that are marked so", "program": "dft", "known_error": "In our tests on ten faces, ionisation energies were on average 0.4 eV off in HSE06 and 0.8 in r²SCAN, and up to 1.1 and 1.7 too low (MgO), and seven faces' affinities 0.3 and 0.4 eV off on average, and up to 0.9 and 1.2; the surface energy is untested."}, "notes": ["The cut breaks 10.5 Ba–S (3.48 Å) bonds per nm², for the two new faces together.", "The slab is bare and stoichiometric. A learned potential (PET-OMat) chose its cut and starting positions, from which r²SCAN+rVV10 relaxed it, with its middle held. A reconstruction may have been missed.", "The remaining notes are on the crystal's structure and ground state.", "r²SCAN+rVV10 puts Cu's and Ag's filled d levels too high, so such a compound's gap is typically 0.6 to 1.1 eV too narrow, and can close."], "values": {"surface_energy_J_per_m2": 0.31, "ionisation_energy_eV": 4.45, "electron_affinity_eV": 3.08, "ionisation_energy_hse06_eV": 4.8, "electron_affinity_hse06_eV": 2.81, "gap_at_face_eV": 1.37, "tensile_surface_stress_averaged_over_directions_N_per_m": 0.1, "outer_atoms_move_out_from_slab_middle_A": {"Ba": -0.39}}, "structure": {"cell": {"a": 10.312, "b": 7.366, "c": 8.525, "beta": 112.69}, "sites": [["Ag", "4g", 0, 0.1975, 0], ["Ba", "4i", 0.2067, 0, 0.6695], ["As", "4i", 0.404, 0, 0.3109], ["S", "4i", 0.242, 0, 0.0547], ["S", "8j", 0.0412, 0.2549, 0.303]], "relaxed_in": "r²SCAN+rVV10", "starting_structure": "a calculated one from the Alexandria database", "slab": {"atoms": 36, "thickness_A": 23.6, "surface_cell": {"a": 6.34, "b": 6.34, "gamma": 108.9}}}, "ground_state": {"method": "r²SCAN+rVV10", "program": "dft", "energy_above_hull_meV_per_atom": 61, "magnetic_order": "none"}, "run_times": {"this_property": ["The learned potential PET-OMat, first guess at the structure, which DFT may not use (12 atoms): 15 s on 4 vCPUs (AMD EPYC).", "The learned potential PET-OMat, screening and relaxations of candidate slabs, 3 runs (at most 128 atoms): from 53 s (1 face) to 6.6 min (13 faces) on 16 vCPUs (AMD EPYC), summing to 9.3 min.", "r²SCAN+rVV10 relaxation in a fixed cell, 8 runs (cell with vacuum): from 10 s (24 atoms, 9 k-points, 6 steps) to 60 s (36 atoms, 6 k-points, 7 steps) on 16 vCPUs, summing to 3.7 min.", "r²SCAN+rVV10 single point, 8 runs (cell with vacuum): from 14 s (24 atoms, 16 k-points) to 32 s (36 atoms, 12 k-points) on 16 vCPUs (Intel Xeon), summing to 3.2 min.", "r²SCAN+rVV10 single point, 7 runs: from 19 s (12 atoms, 4×4×4 k-mesh) to 35 s (24 atoms, 4 k-points, cell with vacuum) on 4 vCPUs (Intel Xeon), summing to 3.2 min.", "r²SCAN+rVV10 single point with band energies, 4 runs (36 atoms, cell with vacuum): from 34 s (16 k-points, bands at 13 k-points) to 69 s (12 k-points, bands at 20 k-points) on 16 vCPUs (Intel Xeon), summing to 3.6 min.", "r²SCAN+rVV10 single point with band energies, 2 runs (12 atoms, bands at 1 k-point): 15 s (30 k-points) and 26 s (75 k-points) on 4 vCPUs (Intel Xeon).", "HSE06 single point with band energies (12 atoms, 75 k-points, bands at 5 k-points): 45 s on 16 vCPUs (Intel Xeon).", "HSE06 single point, 4 runs (24 atoms, 4 k-points, cell with vacuum): 26 to 63 s each on 16 vCPUs (Intel Xeon), summing to 2.8 min.", "Together these used 6.5 vCPU-hours.", "These runs were for 4 cuts of its faces together."]}}